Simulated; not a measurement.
{"molecule": "AuBr2", "what": "The cross section and rate for the ionisation of gold dibromide by electrons, with its polarisability, in the gas", "formula": "AuBr2", "about": "Each species is calculated as one molecule in vacuum, in its lowest form found. Molecules are chosen to fill series, and some have never been made.", "series": ["The ions of MBr2, in the gas", "The ions of AuX2, in the gas", "The ions of AuBrₙ, in the gas"], "method": {"structure": "The lowest form found of the neutral, a doublet, from starts that the learned potential OrbMol-v2 proposed. It was relaxed in ωB97X-D3(BJ), in PySCF.", "cross_section": "The binary-encounter-Bethe (BEB) model of Kim and Rudd (Phys. Rev. A 50, 3954), a formula with no fitted constant, on the binding and kinetic energies of Hartree–Fock orbitals from PySCF 2.15.1. Those are in def2-TZVP. The level with the largest share (66%) of the orbital that ωB97X-D3(BJ)'s ion lacks is moved to ωB97M-V's vertical ionisation energy, as is any that lies above that, and the others keep Hartree–Fock's energies, which are often too deep. The rates depend strongly on those levels, so they're rougher than the peak. It's the total over all the ions that a collision gives, but leaves out excitation followed by autoionisation. Orbitals of like energies are listed together. Atoms beyond Ne have that basis uncontracted, and SBKJC core potentials, after Huo and Kim (Chem. Phys. Lett. 319, 576). Ionisation from those cores is left out.", "on_G₀W₀'s_levels": "The same sum, on ωB97X-D3(BJ)'s orbitals in that basis, with their binding energies from PySCF's G₀W₀ (density-fitted, by analytic continuation), and with no level moved. Each estimates a band of the photoelectron spectrum, without spin–orbit coupling, though beyond about 20 eV a real band often breaks up into satellites. Levels that DFT puts deeper than 40 eV only keep DFT's energies, and are marked so. A level's make-up is Löwdin's, in the free atoms' orbitals. Each spin has levels of its own, which only roughly stand for the ion's multiplets.", "dipole_and_polarisability": "ωB97M-V without its VV10 term, in PySCF, with all electrons in x2c-TZVPPall and diffuse functions. The polarisability is the electronic part alone, from the dipole in small static fields."}, "checks_against_measurements": ["On 1 measured peak cross section of a transition metal's compound, BEB on Hartree–Fock's levels is off by 0.30 Å² (2.0%), but that is too few to judge. BEB on G₀W₀'s levels is off by 9.7%.", "The rates, and the cross sections away from the peak, aren't checked.", "On 23 measured first photoelectron bands of transition metals' compounds (mostly closed shells), G₀W₀ is off by a mean of 0.25 eV (2.6%) and at most 0.7 eV, which passes the limit of 5% that was set beforehand. Their deeper levels aren't checked.", "On 16 measured polarisabilities (of hydrides, halides, three metallocenes and OsO4), ωB97M-V is off by a mean of 0.31 Å³ (3.6%), which passes the limit of 6% that was set beforehand, as do its trends. It had no case like this one, so this counts as unchecked."], "vertical_ionisation_energy_eV": {"ωB97M-V": 9.85, "PBE0-D3(BJ)": 9.92, "r²SCAN-D4": 9.72, "B2GP-PLYP-D3(BJ)": 10.03, "CCSD(T)": 9.95}, "Hartree–Fock_orbitals_[binding_eV,kinetic_eV,electrons]": [[10.3, 16.4, 1], [10.9, 28.6, 1, "moved to the ionisation energy"], [11.2, 27.6, 1], [11.8, 26.6, 1], [12.1, 17.6, 2], [12.3, 33.9, 2], [12.5, 20.9, 2], [12.7, 17.9, 1], [12.9, 34.1, 1], [15.3, 69.9, 2], [15.8, 71.2, 2], [16.4, 60.7, 1], [16.8, 62.5, 1], [17.2, 48.5, 1], [17.6, 49.5, 1], [17.7, 64.7, 1], [27.6, 14.1, 1], [28.3, 14.4, 2], [29.0, 14.6, 1], [77.9, 68.2, 4], [79.6, 68.2, 2], [131.3, 52.4, 2]], "BEB_cross_section_Å²": {"10 eV": 0.0107, "12 eV": 0.366, "15 eV": 2.09, "20 eV": 5.1, "30 eV": 8.98, "50 eV": 11.9, "70 eV": 12.4, "100 eV": 11.9, "200 eV": 9.38, "500 eV": 5.5, "1000 eV": 3.34}, "its_peak": {"eV": 69, "Å²": 12.4}, "BEB_rate_coefficient_for_Maxwellian_electrons_m³_per_s": {"kT = 2 eV": {"value": 3e-16, "with_the_methods'_highest_and_lowest_ionisation_energies": [2.9e-16, 3.1e-16]}, "kT = 3 eV": {"value": 2.6e-15, "with_the_methods'_highest_and_lowest_ionisation_energies": [2.6e-15, 2.7e-15]}, "kT = 5 eV": {"value": 1.8e-14, "with_the_methods'_highest_and_lowest_ionisation_energies": [1.8e-14, 1.8e-14]}, "kT = 10 eV": {"value": 9.1e-14, "with_the_methods'_highest_and_lowest_ionisation_energies": [9e-14, 9.1e-14]}}, "on_G₀W₀'s_levels": {"G₀W₀_levels_[binding_eV,kinetic_eV,electrons,make-up]": [[10.0, 34.2, 1, "79% Br 4p, 21% Au 5d"], [10.2, 34.0, 1, "80% Br 4p, 20% Au 5d"], [10.3, 17.1, 1, "98% Br 4p"], [10.6, 33.7, 1, "81% Br 4p"], [11.2, 39.8, 2, "39% Au 5d, 34% Au 6s"], [11.3, 17.8, 2, "99% Br 4p"], [11.7, 18.1, 1, "99% Br 4p"], [11.9, 21.1, 2, "98% Br 4p"], [12.4, 68.9, 2, "100% Au 5d"], [12.6, 69.3, 2, "100% Au 5d"], [12.7, 44.9, 1, "66% Au 5d, 34% Br 4p"], [13.7, 53.9, 2, "79% Au 5d, 20% Br 4p"], [14.1, 55.3, 1, "80% Au 5d"], [15.0, 40.6, 2, "48% Au 5d, 44% Br 4p"], [24.2, 14.5, 3, "94% Br 4s"], [24.7, 14.6, 1, "86% Br 4s"], [69.2, 68.8, 6, "100% Au 5p", "DFT's"], [117.9, 53.8, 2, "99% Au 5s", "DFT's"]], "BEB_cross_section_Å²": {"10 eV": 0.000421, "12 eV": 0.664, "15 eV": 3.0, "20 eV": 6.65, "30 eV": 11.0, "50 eV": 14.2, "70 eV": 14.6, "100 eV": 13.9, "200 eV": 10.9, "500 eV": 6.32, "1000 eV": 3.81}, "its_peak": {"eV": 66, "Å²": 14.6}, "BEB_rate_coefficient_for_Maxwellian_electrons_m³_per_s": {"kT = 2 eV": 4.4e-16, "kT = 3 eV": 3.7e-15, "kT = 5 eV": 2.3e-14, "kT = 10 eV": 1.1e-13}, "agreement": "Its first level, at 9.99 eV, is 1% above ωB97M-V's vertical ionisation energy without its spin–orbit shift. Its peak is 18% above that on Hartree–Fock's levels, and its rate at kT = 3 eV is 39% above theirs."}, "in_ωB97M-V": {"dipole_moment_D": 0.0, "mean_polarisability_Å³": 21.7}, "atoms_in_ωB97X-D3(BJ)_Å": "Au 0.000 0.000 0.000; Br -1.951 0.489 1.166; Br 1.952 -0.490 -1.163", "run_times": ["ωB97X-D3(BJ) relaxations of a neutral species, with its vibrations, and its single points in four functionals and with spin–orbit coupling, and its ions at that structure, its Hartree–Fock orbitals and its dipole in small fields, in PySCF (3 atoms): 818 s on 4 vCPUs (AMD EPYC).", "ωB97X-D3(BJ) single points of a neutral and its cation, with the neutral's Hartree–Fock orbitals and G0W0 levels, in PySCF (3 atoms): 93 s on 4 vCPUs (Intel Xeon)."]}